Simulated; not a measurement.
{"formula": "LiAc2PdO6", "space_group": "P2_1/c", "property": "electric field gradients and quadrupole couplings", "method": {"name": "r²SCAN", "program": "dft", "known_error": "In our tests on 74 crystals, none a known magnet or with a U, 83 quadrupole couplings lay typically 10% from the measured ones, but small ones can be far off, and in four salts with nearly degenerate d orbitals Fe's Mössbauer splittings were mostly 1.6 to 3 times too large."}, "notes": ["The gradients are for atoms at rest. Vzz is the tensor's principal value of largest size. A coupling is the size of eQVzz/h, for the isotope's tabulated quadrupole moment Q (Stone, IAEA, INDC(NDS)-0833, 2021). A site's number counts its element's sites in the structure's order.", "We haven't compared a gradient at Ac with measurement, so the known error doesn't cover it.", "The gradients are those of the magnetic state, whose order, uneven filling of the orbitals or slight distortion can give a site a gradient or an asymmetry that the structure's symmetry forbids. Where it makes a site's atoms differ, the largest is given. An NQR line leaves out the hyperfine field of that order, which would split it.", "The values leave out spin–orbit coupling.", "The remaining notes are on the crystal's structure and ground state.", "Without a U, r²SCAN can turn an insulating oxide or halide with moments into a metal.", "r²SCAN can give a metal moments that are too large, or that the real one lacks, and can choose the wrong order."], "caution": "Some of these results are doubtful; see the notes after them.", "values": {"sites": {"Li": {"Vzz_1e21_V_per_m2": 0.06, "asymmetry": 0.64, "Vzz_axis": "at 49° to its shortest bond (to O)", "isotope": "7Li", "quadrupole_coupling_size_MHz": 0.061, "highest_NQR_line_MHz": 0.032}, "Pd": {"Vzz_1e21_V_per_m2": null}, "Ac": {"Vzz_1e21_V_per_m2": -12.4, "asymmetry": 0.31}, "O1": {"Vzz_1e21_V_per_m2": 9.85, "asymmetry": 0.12, "isotope": "17O", "quadrupole_coupling_size_MHz": 6.09, "highest_NQR_line_MHz": 1.82}, "O2": {"Vzz_1e21_V_per_m2": 9.76, "asymmetry": 0.03, "isotope": "17O", "quadrupole_coupling_size_MHz": 6.04, "highest_NQR_line_MHz": 1.81}, "O3": {"Vzz_1e21_V_per_m2": 9.69, "asymmetry": 0.23, "isotope": "17O", "quadrupole_coupling_size_MHz": 6.0, "highest_NQR_line_MHz": 1.78}}}, "structure": {"cell": {"a": 5.666, "b": 5.591, "c": 9.747, "beta": 125.46}, "sites": [["Li", "2a", 0, 0, 0], ["Pd", "2d", 0.5, 0, 0.5], ["Ac", "4e", 0.2507, 0.0152, 0.7491], ["O", "4e", 0.2049, 0.0025, 0.2549], ["O", "4e", 0.2647, 0.7266, 0.0275], ["O", "4e", 0.3004, 0.2351, 0.0256]], "relaxed_in": "r²SCAN", "starting_structure": "a calculated one from the Alexandria database"}, "ground_state": {"method": "r²SCAN", "program": "dft", "energy_above_hull_meV_per_atom": 0, "magnetic_order": "ferromagnetic"}, "notes_on_the_results": {"notes": ["In 10²¹ V/m², Vzz comes out as −2.89 (asymmetry 0.51) at Pd. That isn't given as a value, since it's what is left of large parts that cancel, on which our codes have disagreed.", "At Ac, O1, O2 and O3, a coarser mesh of k-points may change the gradient by up to a quarter, or by 0.04 × 10²¹ V/m² where it is small."]}, "run_times": {"this_property": ["r²SCAN single point with electric field gradients, 2 runs (20 atoms, spin-polarised): 66 s (350 k-points) and 2.5 min (720 k-points) on 16 vCPUs (Intel Xeon)."]}}